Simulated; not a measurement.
{"fragment": "SiH2CH2CHCH2", "formula": "SiC3H7", "face": "MnP-type RhSi(011)", "about": "Part of a network of reactions for the thermal atomic layer deposition of RhSi on itself. The slab was cut from the crystal at rev-vdW-DF2's lattice (a = 5.570, b = 3.107, c = 6.393 Å), and is 7.0 Å thick, with its lowest 50% of atoms held and Si outermost. In rev-vdW-DF2 it had the lowest surface energy of 38 endings of 9 low-index faces that aren't polar, each in its smallest cell, at chemical potentials midway between those of the film's equilibria with its two neighbouring solids. In rev-vdW-DF2's tests of this slab with Cl, CO and an adatom, a finer k-mesh than the energies' moved an energy of adsorption by up to 0.02 eV (1.2%), and more held layers by 0.05 eV (3.8%), where the percentages are of those energies' mean size. The film is taken to be this form of the crystal, though it may grow in another, or be amorphous.", "method": "Plane-wave PAW DFT. rev-vdW-DF2 made the structures and vibrations, from starts that learned potentials proposed, and r²SCAN+rVV10, optB88-vdW and RPBE are single points on those structures. optB88-vdW is close kin to rev-vdW-DF2, so their agreement shows little, and RPBE has no dispersion, so it binds large fragments too weakly. A star marks what is adsorbed. Each fragment is alone in its cell on a clean face, where a film that grows is crowded and rough. Energies are electronic, with no zero-point energy unless they say so. The slab is Rh48Si48, with its lowest 48 atoms held, in a cell of 1.58 nm² by 25 Å, with a dipole correction. Its k-mesh is 2×2 shifted for structures and 2×2 shifted for energies, which are extrapolated from a Gaussian smearing of 0.2 eV. Each energy had a search for lower electronic states. rev-vdW-DF2's also tested for a magnet, and the other methods have spin only where it found one. Free molecules and solids were relaxed in rev-vdW-DF2 too, in cells and meshes of their own, and each method has one cutoff for them and the slab. Atoms count as bonded within 1.22 times the sum of their covalent radii plus 0.1 Å, and hollows of different stacking aren't told apart. Wavenumbers are with the slab held still, so by the reduced mass the stretch of a bond to one of its atoms is too low, by up to about half where that atom is much the lighter.", "search": "The learned potential PET-MAD relaxed 112 starts, which were made by docking it at random sites. It then tried 64 changes to the lowest. Another learned potential relaxed 144 more starts. DFT relaxed 5 of the proposed structures.", "known_errors": ["Against 9 binding energies of H, O and small molecules on Ru, Rh and Ir, derived from measurements, the mean absolute error was 0.33 eV (29% of the mean size) in rev-vdW-DF2, 0.49 (43%) in r²SCAN+rVV10, 0.33 (29%) in optB88-vdW and 0.29 (25%) in RPBE. In rev-vdW-DF2, all of them were too strong. RPBE's error is mostly that of NH₃ and two alkanes, which it binds too weakly or not at all. In rev-vdW-DF2, 7 differences between them of over 0.2 eV (0.61 on average) were 25% off, and 100% had the right sign. So rev-vdW-DF2 missed our pass mark (0.2 eV and 25%, with differences under 50% off and 85% right in sign). Trends between faces are barely tested. No measured case had a halogen, a precursor or a large ligand, or was on Mo or a compound.", "A random 75 early fragments were searched again, about three times as hard and from another seed. In rev-vdW-DF2 that found a state over 0.1 eV lower (3% of a mean formation energy) in 6 of them, by at most 0.8 eV. The larger ones among them had had about 50 to 65 starts on PET-MAD, where later ones have 112."], "first_starts_that_became_something_else_on_PET-MAD": {"SiHCH2CHCH2* + H*": 13, "cyclo[CH(CH2)CH2SiH2]*": 3, "CH2CHCH2* + SiH2*": 1}, "formation_energy_eV": {"reaction": "3 CH4(g) + SiH4(g) → SiH2CH2CHCH2* + 4.5 H2(g)", "rev-vdW-DF2": 1.12, "r²SCAN+rVV10": 1.26, "optB88-vdW": 1.24, "RPBE": 2.73, "range": "1.61 eV, 101% of their mean size (0.14 eV without RPBE)", "signs": "agree"}, "in_rev-vdW-DF2": {"bonded": "C to 1 Rh; C to 1 Si; Si to 2 Rh; H to 1 Rh", "bonds_to_the_slab_Å": {"C1–Rh(s)": [2.21], "C4–Si(s)": [1.92], "Si9–Rh(s)": [2.38, 2.52], "H11–Rh(s)": [1.8]}, "own_bonds_Å": {"C1–C4": 1.51, "C4–C6": 1.53, "C6–Si9": 1.9, "Si9–H10": 1.5, "Si9–H11": 1.65}, "bader_charge_e": -0.38, "bader_charges_e": {"C1": -0.14, "C4": -0.58, "C6": -0.65, "Si9": 2.07}, "work_function_eV": {"clean": 4.84, "with_it": 4.56}, "d_band_centre_of_the_bonded_atoms_when_clean_eV": -2.07, "largest_move_of_a_slab_atom_Å": 0.23, "poses_and_their_eV_above_it_on_the_structures_mesh": [["C to 1 Rh; C to 1 Si; Si to 2 Rh; H to 1 Rh", 0.0], ["C to 1 Rh; C to 1 Si; Si to 1 Rh and 1 Si; H to 1 Si", 0.08], ["C to 1 Si (×2); Si to 2 Rh; H to 1 Rh", 0.13], ["C to 1 Rh; C to 1 Si; Si to 2 Rh and 1 Si; H to 1 Rh", 0.32], ["C to 1 Si; C to 1 Rh; Si to 2 Rh; H to 1 Rh", 0.37]], "structure_Å": "C1 0.00 0.00 1.52; H2 -0.47 -0.87 2.00; H3 -0.67 0.87 1.55; C4 1.41 0.33 1.96; H5 1.85 -0.52 2.52; C6 1.61 1.67 2.66; H7 2.64 1.73 3.07; H8 0.92 1.80 3.52; Si9 1.44 3.14 1.47; H10 1.89 4.38 2.18; H11 -0.21 3.30 1.44; Rh(s) 0.02 -0.78 -0.55; Si(s) 2.15 0.32 0.20; Rh(s) 2.34 2.66 -0.67; Rh(s) -0.25 3.70 -0.32"}, "run_times": ["a search for a fragment's poses with the learned potential PET-MAD (107 atoms): 400 s on 16 vCPUs (AMD EPYC).", "relaxations with a learned potential, and not DFT (107 atoms): 13 s on one shared H100.", "rev-vdW-DF2 relaxation of a slab, 6 runs (96 to 107 atoms): 34 to 193 s each on 16 vCPUs (AMD EPYC).", "rev-vdW-DF2 single point on a slab, with a search for lower electronic states, 4 runs (96 to 107 atoms): 30 to 390 s each on 16 vCPUs (AMD EPYC).", "r²SCAN+rVV10 single point on a slab, with a search for lower electronic states, 2 runs (96 to 107 atoms): 138 to 277 s each on 16 vCPUs (AMD EPYC).", "optB88-vdW single point on a slab, with a search for lower electronic states, 2 runs (96 to 107 atoms): 26 to 53 s each on 16 vCPUs (AMD EPYC).", "RPBE single point on a slab, with a search for lower electronic states, 2 runs (96 to 107 atoms): 19 to 33 s each on 16 vCPUs (AMD EPYC).", "rev-vdW-DF2 force constants of an adsorbate by finite differences in the DFT code, 2 runs (107 atoms): 935 to 1,456 s each on 16 vCPUs (AMD EPYC, Intel Xeon)."]}